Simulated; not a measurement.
{"formula": "BaAs", "space_group": "P-62m", "property": "refractive index and optical absorption", "method": {"name": "r²SCAN+rVV10 by independent particles, moved to HSE06's gap, without excitons, local fields, phonons or spin–orbit coupling", "program": "dft", "known_error": "In our tests on 54 crystals with direct gaps over 1.2 eV, it missed the refractive index measured below the gap by 3% on average, while Abbe numbers were about a quarter too high, and absorption near the edge was often only half the measured."}, "notes": ["Local fields, which are strong in a molecule or a molecular ion, would lower the index most along its bonds, and can halve the birefringence."], "caution": "Some of these results are doubtful; see the notes after them.", "structure": {"cell": {"a": 8.707, "c": 6.535}, "sites": [["Ba", "3f", 0.3066, 0, 0], ["Ba", "3g", 0.6424, 0, 0.5], ["As", "2e", 0, 0, 0.3108], ["As", "4h", "1/3", "2/3", 0.1951]], "relaxed_in": "r²SCAN+rVV10", "starting_structure": "a calculated one, made by putting other elements into a structure from the Materials Project or the Crystallography Open Database and relaxing it with the learned potential PET-OMat"}, "values": {"refractive_index_at_long_wavelengths": 2.73, "electronic_permittivity": 7.45, "refractive_index_at_589_nm": 2.97, "refractive_index_at_589_nm_by_polarisation": {"across c": 2.74, "along c": 3.48}, "birefringence_at_long_wavelengths": 0.46, "birefringence_at_589_nm": 0.747, "abbe_number": null, "onset_of_direct_absorption_at_1_per_μm_eV": 1.74, "onset_above_band_gap_eV": 0.78, "onset_of_direct_absorption_at_10_per_μm_eV": 1.9, "direct_absorption_at_589_nm_per_μm": 17, "efficiency_of_an_ideal_solar_cell_0.5_μm_thick_by_direct_absorption_percent": 15.7}, "ground_state": {"method": "r²SCAN+rVV10", "program": "dft", "energy_above_hull_meV_per_atom": 1, "magnetic_order": "none"}, "notes_on_the_results": {"notes": ["Every transition is moved up by 0.41 eV, which makes the least direct gap 1.10 eV, as in HSE06. The band gap in HSE06 is 0.96 eV, and without phonons nothing is absorbed between the two.", "The transition across r²SCAN+rVV10's least direct gap, at A, is weak: its Kane energy 2|p|²/m is 0.06 eV, as a mean over polarisations (0.09 across c and 0.00 along c). That is summed over the 2 transitions within about 0.03 eV of the lowest. The first transition at that point whose mean Kane energy is 1 eV or more lies 1.76 eV higher.", "Direct absorption that is under 1 per μm, but can still matter in a thick piece, begins at the least direct gap of 1.10 eV.", "Some polarisation reaches 1 per μm at 1.64 eV, and at 1.77 eV all of them do, a spread of 0.13 eV. By axis, it is first reached at 1.77 eV across c and 1.64 eV along c.", "Up to 8 eV, the mean ε₂, smoothed, has peaks of 4.5 at 2.1 eV, 11 at 3.7 eV and 12 at 4.7 eV.", "Light of 589 nm lies above the direct gap, so the index there is the real part of a complex one, which we haven't tested and which can change fast with the wavelength. The mean index doesn't rise from 656 nm to 486, where it is 3.47 and 2.80, so it has no Abbe number.", "Sunlight (AM1.5G) offers 50.5 mA/cm² above the band gap of 0.96 eV, of which a film 500 nm thick on a mirror, with no reflection at its front, absorbs 26.1 by direct transitions. With only the radiative loss of a perfect absorber with that gap, a film's efficiency would be 15.7%.", "Spin–orbit coupling, which is left out, narrows the band gap by 0.07 eV, and may move the onsets by as much.", "The onsets share the error of HSE06's gap. In our tests on 27 semiconductors to which it gave under 1 eV, HSE06 missed the measured gap by 0.2 eV on average.", "The remaining notes are on the crystal's structure and ground state.", "At its size, the gap in r²SCAN+rVV10 is typically 20 to 40% too narrow, by our tests, and can be under half the real one."]}, "run_times": {"this_property": ["HSE06 single point with band energies (12 atoms, 36 k-points, bands at 2 k-points): 42 s on 16 vCPUs (AMD EPYC).", "r²SCAN+rVV10 single point with independent-particle optics, 2 runs (12 atoms, 96 k-points): 49 s (1 k-point for the optics, 51 empty bands) and 24 min (103 empty bands) on 4 vCPUs (AMD EPYC).", "Together these used 1.8 vCPU-hours."]}}